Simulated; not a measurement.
{"formula": "Co2AlB2", "space_group": "Cmmm", "property": "magnetic ordering temperature, exchange couplings and magnons", "method": {"name": "r²SCAN linear response, with a classical Monte Carlo", "program": "The DFT code and UppASD 6.0.2"}, "notes": ["The spins are turned slightly, with all the electrons free to relax, and the energy is mapped on E = −Σ J e·e over pairs of unit vectors, so a positive J favours parallel spins.", "The model leaves out anisotropy, which can hold a collinear order against a small gain.", "The Curie–Weiss temperature is much rougher than an ordering temperature, and can have the wrong sign where couplings compete.", "A coupling's neighbours are the number of such pairs that an atom of its first site has, on average.", "The remaining notes are on the crystal's structure and ground state.", "r²SCAN puts the magnetic metals Cr, Fe and Co too low in energy beside many of their compounds, so one that has been made can seem unstable, most of all where that element is among its competing phases.", "r²SCAN can give a metal moments that are too large, or that the real one lacks, and can choose the wrong order."], "caution": "Some of these results are doubtful; see the notes after them.", "structure": {"cell": {"a": 2.952, "b": 11.223, "c": 2.669}, "sites": [["Co", "4i", 0, 0.1459, 0], ["Al", "2c", 0.5, 0, 0.5], ["B", "4j", 0, 0.2932, 0.5]], "relaxed_in": "r²SCAN", "starting_structure": "a calculated one from the Open Quantum Materials Database"}, "values": {"neel_temperature_K": null, "mean_field_temperature_K": null, "curie_weiss_temperature_K": 98, "model_keeps_the_order": false, "magnon_bandwidth_meV": null, "mean_spins_with_what_they_induce_μB": {"Co": 0.55}, "chief_couplings": [{"pair": "Co–Co", "distance_Å": 2.67, "neighbours": 2, "spins": "parallel", "J_meV": 14.3}, {"pair": "Co–Co", "distance_Å": 2.76, "neighbours": 1, "spins": "opposed", "J_meV": -1.7}, {"pair": "Co–Co", "distance_Å": 2.76, "neighbours": 1, "spins": "parallel", "J_meV": 0.3}, {"pair": "Co–Co", "distance_Å": 2.95, "neighbours": 2, "spins": "opposed", "J_meV": -2.4}, {"pair": "Co–Co", "distance_Å": 3.27, "neighbours": 1, "spins": "opposed", "J_meV": -9.8}, {"pair": "Co–Co", "distance_Å": 3.84, "neighbours": 4, "spins": "half opposed", "J_meV": 1.4}, {"pair": "Co–Co", "distance_Å": 3.98, "neighbours": 4, "spins": "opposed", "J_meV": 0.9}, {"pair": "Co–Co", "distance_Å": 4.41, "neighbours": 1, "spins": "parallel", "J_meV": 2.5}, {"pair": "Co–Co", "distance_Å": 4.41, "neighbours": 1, "spins": "parallel", "J_meV": 1.5}, {"pair": "Co–Co", "distance_Å": 5.34, "neighbours": 2, "spins": "parallel", "J_meV": -2.0}]}, "ground_state": {"method": "r²SCAN", "program": "dft", "energy_above_hull_meV_per_atom": 69, "magnetic_order": "antiferromagnetic"}, "notes_on_the_results": {"notes": ["In this calculation it is a metal.", "All of one atom's couplings add up to: Co +41.2 meV. In such a sum each counts as positive where it favours this order. The model fades them out between 12 and 24 Å, and each sum is of the faded ones, though the chief couplings are given whole. Pairs that the crystal's symmetry relates have different couplings in this order, which no Heisenberg model on a rigid lattice would give. The couplings are therefore averaged, and then add up to: Co +40.0 meV. In the model, parallel spins lie 7.3 meV per spin above this order, with the structure held.", "Cooled in UppASD, the model ends in a spiral or canted state, 6.8 meV per spin below this order. That gain is 25.4% of the cooled state's energy. In that state the Co–Co pairs at 3.84 Å that are opposed in this order have a mean cosine of +0.31, and the Co–Co pairs at 5.01 Å that are parallel in this order have a mean cosine of −0.81. That is for the averaged couplings. With those that were calculated, a small turn lowers this order's energy markedly, so a canted state or another order may lie lower.", "In a classical Monte Carlo (UppASD) the cooled state orders at 149 K, against 205 K in mean field. Since that state isn't the collinear order that was calculated, neither of its temperatures is given as a value. Couplings from small turns may not hold so far from the calculated order, so they suggest only that turning some spins would lower it. Moments this small change their size as they turn, which the model leaves out, so the temperatures may be wrong by a factor of two or more.", "The response is on a k-mesh of 1,050 points, with a smearing of 0.1 eV.", "A metal's distant couplings converge slowly. In our test on 142 metals of up to 16 atoms, by the force theorem, a k-mesh 1.5 times as fine, with the couplings faded out by 36 Å, changed the mean-field temperature by a median 1%. It changed those stiffnesses and magnon speeds that we would give as values by a median 3%, and one in ten by over 14%, and it reversed the order's stability against small turns in 9 of the metals."]}, "run_times": {"this_property": ["r²SCAN single point (10 atoms, 150 k-points, spin-polarised, light settings): 17 s on 4 vCPUs (AMD EPYC).", "r²SCAN single point with exchange couplings (10 atoms, 1,050 k-points, spin-polarised): 54 min on 8 vCPUs (Intel Xeon).", "UppASD, classical Heisenberg Monte Carlo temperature scan with the model's ground state (4 spins and 5,244 couplings per cell, supercells of some thousands of spins): 14 min on 4 vCPUs (AMD EPYC).", "Together these used 8.1 vCPU-hours."]}}